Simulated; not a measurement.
{"formula": "MgNi3Sn3", "space_group": "R-3", "property": "optical response and colour of a metal", "method": {"name": "r²SCAN", "program": "dft", "known_error": "In our tests on 21 metals, its reflectance near 633 nm missed the measured one by 4 percentage points in the median, but by 19 to 28 in copper, TiN and AuAl₂, and in an earlier test by 38 in VN."}, "notes": ["The spectrum is that of independent particles, without local fields or spin–orbit coupling. The free electrons' damping isn't calculated, but taken as 0.1 eV. The transitions between bands are smeared by 0.1 eV, and their lifetimes, which would smooth peaks and dips, are left out.", "A reflectance is a flat surface's at normal incidence, and the colour is that of its mirror reflection in daylight. They and ε are means over polarisations. The film is free-standing and has that mean ε, and the sunlight is AM1.5G. The sphere is far smaller than the wavelength, and a value for a range is a mean over photon energy.", "The lowest plasmon is taken as the first energy at which ε₁ rises through zero with an ε₂ under 2, or under 5 if that zero is sharp. The strongest peak of energy loss can lie far higher. Over 8 eV ε₁ often grazes zero, so the plasmon can be many eV wide, and another zero could have counted. Its energy hasn't been tested against measurement."], "structure": {"cell": {"a": 7.562, "c": 15.206}, "sites": [["Mg", "6c", 0, 0, 0.1685], ["Ni", "18f", 0.0024, 0.3465, 0.445], ["Sn", "18f", 0.0068, 0.3152, 0.609]], "relaxed_in": "r²SCAN", "starting_structure": "a calculated one from the Alexandria database"}, "values": {"unscreened_plasma_energy_of_free_electrons_eV": 4.45, "least_unscreened_plasma_energy_over_polarisations_eV": 4.35, "polarisation_of_plasmon_and_onset": "none, as they are those of the mean ε", "lowest_plasmon_eV": 14.23, "interband_onset_eV": null, "reflectance_percent": {"450 nm": 45, "550 nm": 56, "633 nm": 54, "650 nm": 53}, "permittivity_at_633_nm": {"ε1": 3.9, "ε2": 25}, "interband_ε2": {"0.5 eV": 25, "0.75 eV": 18, "1 eV": 13, "1.25 eV": 13, "1.5 eV": 17, "2 eV": 25, "3 eV": 11, "5 eV": 11}, "colour_CIELAB": {"L*": 79, "a*": -5, "b*": 9, "C*": 10}, "sunlight_absorbed_by_an_opaque_piece_percent": 46, "daylight_through_a_10_nm_film_percent": 22, "width_of_hyperbolic_range_eV": 0.0, "absorption_of_a_small_sphere_in_water_um2_per_um3": {"400 to 700 nm": 16, "700 to 1350 nm": 6.8}, "mean_interband_ε2_from_800_to_2500_nm": 16}, "ground_state": {"method": "r²SCAN", "program": "dft", "energy_above_hull_meV_per_atom": 78, "magnetic_order": "none"}, "notes_on_the_results": {"notes": ["The free electrons' plasma energy is 4.45 eV (4.3 across c and 4.6 along c). The mean ε₁ first rises through zero at 1.14 eV, but with an ε₂ of 13 that is too damped to count as a plasmon. The lowest zero that is sharp, or has little loss, is the plasmon at 14.23 eV.", "Up to 8 eV, the mean ε₂ of the transitions between bands has local peaks of 25 at 2.0 eV and 14 at 4.0 eV. It is already over 1 at 0.3 eV, the lowest energy that is looked at, so no onset is given. A clear window, in which it stays under 1 just above the plasmon, is looked for only where the plasmon lies under 5 eV.", "At 633 nm, by axis, ε is 4.2 + 19i across c and 3.4 + 38i along c. Depending on the polarisation, it reflects 50% across c and 62% along c, a contrast of 12 points.", "Between 0.5 and 5 eV, a small sphere of it in water absorbs with its most prominent peak at 1.15 eV, where its cross-section for each volume is 9.5 μm² per μm³ and ε is −2.4 + 8.5i for the polarisation that absorbs most. By 5 eV that cross-section has risen further, to 47. The sphere's plasmon needs ε₁ near −3.5 and a small ε₂.", "From 4.00 eV to 4.63 eV, ε₁ is negative for one polarisation and positive for another, and that is the widest of several such stretches. But to count as hyperbolic it has to be larger in size than ε₂ in both, and no such range is 0.05 eV wide. Within that stretch it comes nearest at 4.11 eV, where ε is 1.6 + 11i across c and −2.5 + 17i along c."]}, "run_times": {"this_property": ["r²SCAN single point with independent-particle optics (14 atoms, 324 k-points, 212 bands, k·p interpolation between the k-points): 62 s on 16 vCPUs (Intel Xeon)."]}}